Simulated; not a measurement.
{"property": "core-level binding energies and their shifts (XPS)", "surface": "α-cristobalite SiO₂(101) with 4.9 single silanols per nm²", "species": "What this step leaves on the surface.", "step": "Co-reactant's ligand exchange, on α-cristobalite SiO₂(101) with 4.9 single silanols per nm²: first ZrCl₄ binds at O–H and loses Cl as HCl; and in this step H₂O replaces the grafted group's Cl with OH, releasing HCl", "equation": "O–ZrCl₃* + H₂O → O–ZrCl₂(OH)* + HCl", "notation": "A star marks what is bound to the surface. The atoms before a grafted atom count the surface's hydrogens that its ligands have taken, and it may be bonded to more.", "molecules": ["ZrCl₄, zirconium tetrachloride", "H₂O, water", "HCl, hydrogen chloride"], "structure_from": "r²SCAN+rVV10 in our DFT code relaxed it, after a search with a learned potential. In that functional the step's energy is +0.30 eV, where a negative one is downhill. That doesn't show that the step occurs, and the product may have lower forms.", "series": ["Core levels after a step on several surfaces: first ZrCl₄ binds at X–H and loses Cl as HCl; and in this step H₂O replaces the grafted group's Cl with OH, releasing HCl, changing the surface", "Core levels after a step on α-cristobalite SiO₂(101) with 4.9 single silanols per nm²: first MCl₄ binds at O–H and loses Cl as HCl; and in this step H₂O replaces the grafted group's Cl with OH, releasing HCl, changing the central atom M", "Core levels after a step on α-cristobalite SiO₂(101) with 4.9 single silanols per nm²: first ZrL₄ binds at O–H and loses L as HL; and in this step H₂O replaces the grafted group's L with OH, releasing HL, changing the ligand L", "Core levels after a step on α-cristobalite SiO₂(101) with 4.9 single silanols per nm²: first a precursor of Zr binds at O–H and loses Cl as HCl; and in this step H₂O replaces the grafted group's Cl with OH, releasing HCl, changing the rest of the precursor", "Core levels after a step on α-cristobalite SiO₂(101) with 4.9 single silanols per nm²: first ZrCl₄ binds at O–H and loses Cl as HCl; and in this step HY replaces the grafted group's Cl with Y, releasing HCl, changing the molecule HY", "Core levels after a step on α-cristobalite SiO₂(101) with 4.9 single silanols per nm²: H₂O replaces one Cl of grafted ZrCl₄ after another, changing the number of ligands already replaced"], "slab": "The slab was cut from the bulk crystal, with two sheets of tetrahedra. Its lowest layers are held at the bulk's places, and their cut bonds are capped with H. Its top was annealed with the learned potential PET-MAD-S 1.6, and r²SCAN+rVV10 then chose among several forms. Here its cell has 65 O, 32 Si, 16 H, Zr and 2 Cl in all, on 1.63 nm², which makes 0.61 of the added species per nm².", "definition": "A binding energy is the energy that takes one electron out of that atom's core shell, with the other electrons relaxed and the nuclei held, as in the main line of an X-ray photoelectron spectrum (XPS). It counts from the clean face's vacuum level, with the substrate's own lines held where they are on the clean face, as spectra are aligned in practice. A measured spectrum counts from the sample's Fermi level, and so lies several eV lower, so it's the distances between the lines here, the substrate's included, that compare with one. A shift is this line less the other, so that a positive one is a higher binding energy. Its initial-state part is the change in the depth of the shell's Kohn–Sham level without a hole, and its final-state part is the rest, which is negative where the hole is better screened. Satellites, multiplets and vibrations are left out.", "method": "Plane-wave PAW DFT in VASP 6.6.1, in r²SCAN, HSE06 and PBEsol, all on that one structure, with a cutoff of 450 eV, real-space projectors, Gaussian smearing of 0.05 eV, the Γ point, and the Coulomb kernel cut off across the vacuum. The PAW files are O, Si_GW, H, Zr_sv and Cl_GW. Each energy is the difference of two self-consistent total energies, with and without the hole (ΔSCF). The hole is spherical and has no spin, and the rest of the core is frozen. The runs have no spin. The electron leaves the slab. Our own classical correction turns the thin slab, with a hole in every cell, into a thick solid with one hole. It treats the hole as a charge in a layered dielectric (after Komsa and Pasquarello, Phys. Rev. Lett. 110, 095505, 2013), whose permittivity is the slab's own answer to a field in r²SCAN. With a hole the bands' fillings are held, with few or no empty bands, so VASP's warnings of too few bands and of their order are expected. The energy is minimised until a step gains under 3 meV, or for at most 16 steps (twice, if those still gain over 30), in PBEsol from the ground state's orbitals, and then in each other functional from the last one's. That aims at the state which grows out of the ground state, though where the hole pulls an empty level down, electrons can drift into it. Charges are Bader's, from critic2, and count the hole's own. They're only a rough guide to a shift, since a hole makes its atom's basin swell, and the border between two atoms of one element moves easily. So a species' gain of Bader electrons overstates what the hole draws from the slab, most of all where its atom is bonded to the surface. A bond here is a distance within about 0.4 Å of the sum of two covalent radii.", "scale": "The calculation gives only differences, so each functional is made to match one measured line of each element, which no shift depends on: Zr 3d5/2 at 178.8 eV from the Fermi level in zirconium (as given by the X-Ray Data Booklet), with HSE06 made to match r²SCAN on ZrCl4 gas instead; Cl 2p3/2 at 207.39 eV in HCl gas (as given by Beach, 1985); O 1s at 539.9 eV in H2O gas (as given by Ozaki et al., 2016); Si 2p3/2 at 107.1 eV in SiH4 gas (our estimate from the 107.3 eV that Ozaki et al., 2016 give for Si 2p, which we take for the doublet's centre). ", "known_errors": "Our lab check was on OH, water and small molecules on oxides, half of them on TiO₂. r²SCAN missed 14 measured shifts between two lines of one element in one sample by 0.30 eV on average, or 11% of their mean size (HSE06 by 0.31 eV and PBEsol by 0.29 eV), and by 1.1 at most, and had the right sign in 14 of the 14 of 0.2 eV or more. It missed 4 distances between lines of unlike elements by 0.34 eV on average, or 0.16% (HSE06 by 0.26 eV and PBEsol by 0.53 eV), and by 0.5 at most. That met our own marks. It had no case like this one, with such a species on this sort of substrate, so these values' errors may be larger. A transition metal's own line in a compound is less sure: r²SCAN missed 6 measured shifts of Ti, Cr, Fe and Co between gases by 0.45 eV on average, or 18% (HSE06 by 0.30 eV). The scale of Zr is set in a metallic crystal, and carries over to other materials less well. On such scales r²SCAN's binding energies of gases were off from measurements by -0.1 to +0.1 eV for Sn, -1.2 to -0.3 eV for Ti, -1.1 to -0.3 eV for Cr, +0.3 to +0.4 eV for Fe and +0.2 to +0.9 eV for Co (at most 0.3%), and no other element was tested. A distance between such a line and another element's has that error too, and shifts between like compounds should be surer. On the molecules by which we chose the PAW files, r²SCAN's shifts differed on average from those of all-electron PySCF, whose whole core relaxes, by 0.05 eV for Zr (2%; 4 molecules; 0.05 eV in the final-state part alone), 0.09 eV for Cl (3%; 7 molecules; 0.03 eV in the final-state part alone), 0.03 eV for O (2%; 8 molecules; 0.05 eV in the final-state part alone) and 0.18 eV for Si (7%; 6 molecules; 0.11 eV in the final-state part alone). In tests on a few insulators and semiconductors, a line moved by 0.03 eV on average and 0.16 at most with the holes twice as far apart, at the same coverage (21 holes, in PBEsol); by 0.03 eV on average and 0.10 at most with a thicker slab (9 holes, in PBEsol); by 0.01 eV on average and 0.08 at most with a finer k-mesh (15 holes, in PBEsol); by 0.03 eV on average and 0.13 at most with a cutoff of 600 eV and exact projectors (9 holes, in r²SCAN). Between our thin slabs of one compound, the distance of the substrate's own lines from each other varies by up to about 0.4 eV (0.7 in SrTiO₃). No shift of a surface species from a free molecule was checked against measurements, and such a one also has the error of the face's vacuum level. The lines are for this coverage, and include the field of the species in the other cells. In three PBEsol tests outside metals, a quarter of the coverage moved a line by 0.14 to 0.37 eV, or 14 to 27% of the species' change to the vacuum level. A line also depends on its structure: bonds 0.02 Å shorter moved one molecule's Hf 4f by 0.22 eV.", "substrate": {"about": "Its own lines are of a hole on one atom near the clean slab's middle, which is only 4 Å under its outermost atoms, moved by their initial-state shifts to the mean of that element's atoms there.", "binding_energy_eV": {"Si 2p3/2": {"r²SCAN": 108.64, "HSE06": 108.69, "PBEsol": 108.4}, "O 1s": {"r²SCAN": 537.97, "HSE06": 537.95, "PBEsol": 537.94}}, "electronic_permittivity_in_the_slab's_middle_in_r²SCAN": 2.2, "change_of_the_vacuum_level_from_the_clean_face's_in_r²SCAN_eV": 0.52}, "lines": [{"line": "Zr 3d5/2", "atom": "Zr1", "which_is": "Zr in Cl2HOZr, bonded to O and 2 Cl, and to 2 O of the surface", "atoms_like_it_with_itself": 1, "bond_lengths_ang": {"O": [1.92], "Cl": [2.36, 2.43], "surface O": [1.95, 2.47]}, "height_over_the_clean_face's_outermost_heavy_atom_ang": 1.3, "binding_energy_eV": {"r²SCAN": 187.94, "HSE06": 187.98, "PBEsol": 187.54}, "shifts": [{"from": "free ZrCl4's Zr bonded to 4 Cl", "eV": {"r²SCAN": -1.41, "HSE06": -1.37, "PBEsol": -1.42}, "initial-state_part_in_r²SCAN_eV": -1.07, "final-state_part_in_r²SCAN_eV": -0.34}], "in_r²SCAN": {"bader_charge_without_and_with_the_hole_e": [2.54, 2.56], "species'_gain_of_bader_electrons_with_the_hole": 0.31, "correction_for_the_hole's_images_already_included_eV": 2.21}}, {"line": "Cl 2p3/2", "atom": "Cl2", "which_is": "Cl in Cl2HOZr, bonded to Zr", "atoms_like_it_with_itself": 2, "bond_lengths_ang": {"Zr": [2.36]}, "height_over_the_clean_face's_outermost_heavy_atom_ang": 2.9, "binding_energy_eV": {"r²SCAN": 204.17, "HSE06": 204.21, "PBEsol": 204.2}, "shifts": [{"from": "free ZrCl4's Cl bonded to Zr", "eV": {"r²SCAN": -1.83, "HSE06": -1.81, "PBEsol": -1.81}, "initial-state_part_in_r²SCAN_eV": -1.37, "final-state_part_in_r²SCAN_eV": -0.46}], "in_r²SCAN": {"bader_charge_without_and_with_the_hole_e": [-0.63, 0.1], "species'_gain_of_bader_electrons_with_the_hole": 0.15, "range_of_the_like_atoms'_initial-state_shifts_from_this_one_eV": [0.0, 0.24], "correction_for_the_hole's_images_already_included_eV": 2.31}}, {"line": "O 1s", "atom": "O3", "which_is": "O in Cl2HOZr, bonded to H and Zr", "atoms_like_it_with_itself": 1, "bond_lengths_ang": {"H": [0.97], "Zr": [1.92]}, "hydrogen_bonds": ["donated to O, 1.95 Å from the H"], "height_over_the_clean_face's_outermost_heavy_atom_ang": 1.6, "binding_energy_eV": {"r²SCAN": 536.93, "HSE06": 536.92, "PBEsol": 536.94}, "shifts": [{"from": "the substrate's own line", "eV": {"r²SCAN": -1.05, "HSE06": -1.04, "PBEsol": -1.0}, "initial-state_part_in_r²SCAN_eV": -0.67, "final-state_part_in_r²SCAN_eV": -0.38}, {"from": "free H2O's O bonded to 2 H", "eV": {"r²SCAN": -2.97, "HSE06": -2.98, "PBEsol": -2.96}, "initial-state_part_in_r²SCAN_eV": -0.08, "final-state_part_in_r²SCAN_eV": -2.89}], "in_r²SCAN": {"bader_charge_without_and_with_the_hole_e": [-1.26, null], "species'_gain_of_bader_electrons_with_the_hole": 0.16, "correction_for_the_hole's_images_already_included_eV": 2.2}}, {"line": "O 1s", "atom": "O4", "which_is": "surface O bonded to H and Si, and to Zr of the species", "atoms_like_it_with_itself": 1, "bond_lengths_ang": {"H": [0.96], "Si": [1.65], "species Zr": [2.47]}, "height_over_the_clean_face's_outermost_heavy_atom_ang": 0.0, "binding_energy_eV": {"r²SCAN": 539.17, "HSE06": 539.19, "PBEsol": 539.07}, "shifts": [{"from": "the substrate's own line", "eV": {"r²SCAN": 1.2, "HSE06": 1.23, "PBEsol": 1.13}, "initial-state_part_in_r²SCAN_eV": 0.91, "final-state_part_in_r²SCAN_eV": 0.29}], "in_r²SCAN": {"bader_charge_without_and_with_the_hole_e": [-1.45, null], "correction_for_the_hole's_images_already_included_eV": 2.07}}, {"line": "O 1s", "atom": "O5", "which_is": "surface O bonded to Si, and to Zr of the species", "atoms_like_it_with_itself": 1, "bond_lengths_ang": {"Si": [1.61], "species Zr": [1.95]}, "height_over_the_clean_face's_outermost_heavy_atom_ang": -0.3, "binding_energy_eV": {"r²SCAN": 536.96, "HSE06": 536.95, "PBEsol": 536.99}, "shifts": [{"from": "the substrate's own line", "eV": {"r²SCAN": -1.01, "HSE06": -1.0, "PBEsol": -0.96}, "initial-state_part_in_r²SCAN_eV": -0.36, "final-state_part_in_r²SCAN_eV": -0.65}], "in_r²SCAN": {"bader_charge_without_and_with_the_hole_e": [-1.45, -0.83], "correction_for_the_hole's_images_already_included_eV": 2.08}}], "agreement_of_the_functionals": {"shifts_whose_sign_they_agree_on": 6, "shifts_whose_sign_they_disagree_on": 0, "their_mean_span": "0.05 eV, or 3% of the shifts' mean size"}, "clean_face's_top_atoms'_binding_energies_in_r²SCAN_eV": ["O bonded to H and Si, 0.3 Å deep: 538.52", "O bonded to 2 Si, 1.3 Å deep: 538.13", "O bonded to 2 Si, 1.9 Å deep: 538.04", "O bonded to 2 Si, 2.9 Å deep: 537.98"], "structure": {"about": "In Å, with z along the outward normal. The atoms with lines are numbered, and the rest of the species and the slab's nearest atoms follow.", "cell_ang": [[12.857, 0.0, 0.0], [-2.052, 12.692, 0.0], [0.0, 0.0, 22.0]], "atoms": ["Zr1 0.00 0.00 0.00", "Cl2 -1.69 -0.33 1.61", "O3 1.06 -1.57 0.25", "O4 2.06 0.36 -1.33", "O5 -1.06 -0.04 -1.64", "Cl 0.58 2.29 0.59", "H 1.49 -2.30 -0.24", "H 2.64 -0.35 -1.03", "Si -1.39 -0.61 -3.10", "Si 2.40 1.10 -2.76", "O 2.59 -3.19 -1.58", "H -0.98 3.26 -0.67", "H 3.51 -3.21 -1.29", "O 1.06 1.92 -3.09", "O -0.92 0.50 -4.19", "O -0.56 -1.98 -3.30", "O 2.64 -0.04 -3.88", "O 3.68 2.07 -2.63", "O -2.94 -1.01 -3.34", "O -1.68 3.61 -1.25", "Si 2.33 -3.78 -3.09", "Si -0.12 1.90 -4.19"]}, "run_times": ["the ground state of a slab in VASP, in PBEsol and then r²SCAN and then HSE06, with its answer to a field (116 atoms): 1,523 s on 16 vCPUs (AMD EPYC).", "a core hole of a slab in VASP, in PBEsol and then r²SCAN and then HSE06, 5 runs (116 atoms): 617 to 1,940 s each on 16 vCPUs (AMD EPYC, Intel Xeon)."]}